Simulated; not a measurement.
{"formula": "Al4SnSe7", "space_group": "Pc", "property": "point defect", "of": {"defect": "Fe on Al's site", "site": ["Al", "2a", 0.5041, 0.0722, 0.0025]}, "method": {"name": "HSE06 supercell at one k-point, with the atoms held where r²SCAN+rVV10 left them after a search in PBEsol, and corrected for its size", "program": "VASP 6.6.1, with our DFT code for the band gap and the permittivities, and pydefect 0.10.1 for the correction", "known_error": "Twelve levels of V to Ni in five semiconductors, none an oxide or halide, lay 0.2 eV too near the valence band on average and up to 0.75."}, "notes": ["Charges from +1 to −3 were calculated, in a supercell of 48 atoms whose images lie 10.1 Å apart. There, at one mean-value k-point, away from Γ, VASP relaxed 30 defect structures with PBEsol, and then, with r²SCAN+rVV10, the best at each charge that the defect held. A relaxation stops, often at its first step in the second functional, once it is predicted to gain under 4 meV more in the first or 8 meV in the second, and that gain is counted. One that runs out of steps may have up to 50 meV left. The size correction (after Kumagai and Oba) uses a static permittivity of 7.3 to 19.4 by axis. Of three sites it is on the one that is lowest at a charge of −1, by 0.02 and 0.06 eV in PBEsol. Its other charges were started only there, and on another site its levels may differ. Of the four sites that Al has, only three were calculated.", "Only the nearest neighbours are listed, so longer bonds may be left out.", "The remaining notes are on the crystal's structure and ground state.", "The gap in r²SCAN+rVV10 is typically 20 to 30% too narrow, by our tests."], "caution": "Some of these results are doubtful; see the notes after them.", "values": {"host_band_gap_eV": 3.21, "stable_charges": null, "transition_levels": [{"charges": "+1/0", "above_valence_band_eV": null, "below_conduction_band_eV": null}, {"charges": "0/-1", "above_valence_band_eV": 0.99, "below_conduction_band_eV": 2.22}, {"charges": "-1/-2", "above_valence_band_eV": 3.18, "below_conduction_band_eV": 0.03}]}, "structure": {"cell": {"a": 7.597, "b": 6.685, "c": 13.022, "beta": 106.45}, "sites": [["Al", "2a", 0, 0.0598, 0], ["Al", "2a", 0.2489, 0.4235, 0.5067], ["Al", "2a", 0.3708, 0.2467, 0.2404], ["Al", "2a", 0.5041, 0.0722, 0.0025], ["Sn", "2a", 0.8457, 0.3657, 0.1917], ["Se", "2a", 0.0914, 0.0582, 0.1922], ["Se", "2a", 0.2144, 0.2437, 0.9266], ["Se", "2a", 0.3669, 0.4165, 0.693], ["Se", "2a", 0.4807, 0.2654, 0.4364], ["Se", "2a", 0.6058, 0.053, 0.1946], ["Se", "2a", 0.7304, 0.2618, 0.9534], ["Se", "2a", 0.958, 0.2732, 0.4354]], "relaxed_in": "r²SCAN+rVV10", "starting_structure": "a guess, made by putting other elements into another crystal's structure, and relaxing or resizing it with learned potentials"}, "ground_state": {"method": "r²SCAN+rVV10", "program": "our DFT code", "energy_above_hull_meV_per_atom": 0, "magnetic_order": "none"}, "notes_on_the_results": {"notes": ["VASP then ran HSE06 on five of the defect's structures and on the perfect cell, with the atoms held. Those are the states that were stable in r²SCAN or might become so, with any other spin that lay lowest in PBEsol but that neither of the two could hold, and the hybrid hasn't tested any other charge. The valence-band top is the perfect cell's highest level, moved by r²SCAN's step from its k-point to the true top, and the gap of 3.2 eV is HSE06's by our DFT code. These values leave out spin–orbit coupling, which narrows the ground state's gap by 0.07 eV.", "The study in r²SCAN has these doubts. At a charge of +1, but for the move of the valence-band top to HSE06's, holes are bound hardly more deeply than in the perfect crystal, if at all, and may lie on the host. So that charge isn't counted. Whether a charge more positive than 0 is stable isn't known, since that turns on an energy that this method can't give. The hybrid ran only on its structures, so a level beside a charge of +1 isn't settled here either.", "As the Fermi level rises through the gap, the defect's charge seems to go from +1 to 0, then −1, then −2. (+1/0) isn't settled, and came out 0.09 eV above the valence-band top and 3.12 eV below the conduction-band bottom. (0/−1) lies 0.99 eV above the valence-band top and 2.22 eV below the conduction-band bottom. (−1/−2) lies 3.18 eV above the valence-band top and 0.03 eV below the conduction-band bottom.", "Counting from the valence-band top, the study from r²SCAN+rVV10's energies, in the same gap, has (+1/0) at 0.18 eV; (0/−1) at 1.38 eV; (−1/−2) at 2.81 eV. Not all of that study's levels are settled.", "At a charge of −1, with four unpaired electrons and 96% of the atoms' spin on one Fe, it has 4 Se at 2.43 to 2.47 Å, where Al had 4 Se at 2.36 to 2.43 Å. At a charge of −2, with three unpaired electrons and 94% of the atoms' spin on one Fe, it has 4 Se at 2.39 to 2.57 Å and 1 Sn at 2.71 Å, where Al had 4 Se at 2.36 to 2.43 Å, and lies 0.4 Å off the site, and one Sn atom has moved 0.7 Å towards the defect's site. At a charge of 0, with five unpaired electrons and 86% of the atoms' spin on one Fe, it has 4 Se at 2.36 to 2.43 Å, where Al had 4 Se at 2.36 to 2.43 Å. At a charge of +1, with four unpaired electrons and 83% of the atoms' spin on one Fe, it has 4 Se at 2.36 to 2.42 Å, where Al had 4 Se at 2.36 to 2.43 Å.", "Where Fe has a partly filled d or f shell, its levels are less sure, since its structures and spins come from semilocal functionals, and a hybrid too can misplace such a shell. That near the conduction-band bottom, and at so high a charge, (−1/−2) may not lie in the gap at all, given the error of the correction for the cell's size.", "HSE06 often makes so wide a gap too narrow, by a few tenths of an eV or, in the widest, by over 2 eV, so levels may lie further from one edge or both than is given, and one just inside the true gap may be missed."]}, "run_times": {"this_property": ["Our DFT code, r²SCAN single point (24 atoms, 18 k-points): 26 s on 4 vCPUs (AMD EPYC).", "Our DFT code, r²SCAN single point (24 atoms, 72 k-points): 26 s on 16 vCPUs (AMD EPYC).", "Our DFT code, r²SCAN single point with band energies, 5 runs (24 atoms): from 15 s (18 k-points, bands at 8 k-points) to 51 s (18 k-points, bands at 69 k-points) on 16 vCPUs (AMD EPYC), summing to 2.4 min.", "Our DFT code, HSE06 single point with band energies (24 atoms, 18 k-points, bands at 5 k-points): 4.8 min on 32 vCPUs (AMD EPYC).", "Our DFT code, r²SCAN DFPT Γ-point phonons, permittivity and Born charges with their ground state (24 atoms, 18 k-points, further k-points of its own for the field's response): 2.7 min on 16 vCPUs (AMD EPYC).", "Our DFT code, r²SCAN DFPT Γ-point phonons with their ground state (24 atoms, 60 k-points): 3.5 min on 16 vCPUs (AMD EPYC).", "pydefect, finite-size charge corrections, 35 runs: 2 to 3 s each on 4 vCPUs, summing to 71 s.", "Its runs, timed or not, include those on the perfect crystal, and the semilocal search for the defect's structures."]}}